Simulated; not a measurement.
{"formula": "ScRuIr2B", "space_group": "P4/mmm", "property": "Mössbauer parameters", "of": {"nucleus": "193Ir"}, "method": {"name": "r²SCAN", "program": "dft", "known_error": "These runs use's own PAW data, which differ from the ground state's."}, "notes": ["Spin–orbit coupling is left out, which can move the gradients at and beside Ir. In our tests it moved some heavy elements' by next to nothing, and Bi's in Bi₂Se₃ by over half."], "structure": {"cell": {"a": 4.087, "c": 4.135}, "sites": [["Sc", "1a", 0, 0, 0], ["Ru", "1c", 0.5, 0.5, 0], ["Ir", "2e", 0, 0.5, 0.5], ["B", "1d", 0.5, 0.5, 0.5]], "relaxed_in": "r²SCAN", "starting_structure": "a calculated one from the Alexandria database"}, "values": {"sites": {"Ir": {"isomer_shift_mm_per_s": 0.08, "quadrupole_splitting_mm_per_s": -2.66, "Vzz_1e21_V_per_m2": -15.8, "asymmetry": 0.76, "Vzz_axis": "at right angles to c (towards a neighbouring B)"}}}, "ground_state": {"method": "r²SCAN", "program": "dft", "energy_above_hull_meV_per_atom": 87, "magnetic_order": "none"}, "notes_on_the_results": {"notes": ["The parameters are for atoms at rest. Velocities are for the γ ray of 73 keV. The splitting has the sign of eQVzz, for the ground level's tabulated quadrupole moment Q of +751 mb (Stone, IAEA, INDC(NDS)-0833, 2021).", "By Löwdin's projections in the DFT code, Ir's d orbitals hold 7.91 electrons, and dxy + dx²−y² − (dxz + dyz)/2 − dz² is +0.38, with z along the axis of Vzz. These counts move charge from anions to cations, so they compare only between sites with like neighbours, and to about 0.03 electron. A positive imbalance makes Vzz more positive, but uneven p orbitals, which aren't counted, often outweigh it.", "The isomer shift is against Ir metal, from the density at the nucleus by a straight line that is fitted to the measured shifts of 7 sites. So few sites make the known error itself unsure, and five of them are complex ions, which we calculated in salts of our own choice."]}, "run_times": {"this_property": ["r²SCAN single point with electric field gradients (5 atoms, 5,488 k-points): 68 s on 4 vCPUs (Intel Xeon).", "r²SCAN single point with electric field gradients on a coarser k-mesh as a check (5 atoms, 2,560 k-points): 12 s on 4 vCPUs (Intel Xeon).", "r²SCAN single point (5 atoms, 1,296 k-points): 19 s on 4 vCPUs (Intel Xeon).", "Together these used 6.6 vCPU-minutes."]}}